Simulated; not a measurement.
{"material": "amorphous Si₄O₅N₂", "defect": "W in place of Si", "method": "These results are calculated by density functional theory, in the hybrid HSE06 unless a key names another functional. The film is modelled by 6 periodic cells, with no surface, which were chosen from 32 for a low energy, a wide gap and few dangling bonds. First learned NEP potentials quenched them from the melt at about 4 K/ps and a chosen density, with springs against gas molecules, and the learned PET-MAD-S 1.6 annealed those. r²SCAN then aged each by keeping whichever of over 100 local disturbances lowered it, and r²SCAN+rVV10 relaxed it to zero stress. Plain r²SCAN then relaxed its atoms once more. Each site is a random Si atom of a cell. The film only relaxes about the defect, and isn't melted or annealed with it, so an impurity that was there during growth may be bonded otherwise. Our plane-wave PAW DFT code relaxed each charge at fixed volume and spin, first in r²SCAN (500 eV) from distorted starts and from the neighbouring charges' structures, and then in HSE06 (450 eV) from the best of those, at the k-point (¼, ¼, ¼), with Γ too for the band edges. Spin–orbit coupling and zero-point motion are left out. Charged cells have Kumagai and Oba's correction, and vertical levels that of Gake et al., both in our own code, with the film's dielectric constants from perturbation theory in r²SCAN, at Γ in one to three of its cells.", "known_error": "In our tests, mostly on vacancies, H and main-group guests in oxides and nitrides, a site's thermodynamic level in HSE06 moved by 0.05 eV in VASP at the same structures (root mean square), by 0.2 in a cell four times as large, and by 0.2 with 60% more starts, which moved a mean of six sites by 0.1. Most hardly moved, and a few by 1 eV or more. Those starts moved HSE06's vertical levels by 0.4 eV, and formation energies in both HSE06 and r²SCAN by 0.2, apart from two sites in Si₃N₄. Where we compared them, HSE06's gaps of such cells lay from about 1.5 eV under measured ones (SiO₂ and AlN) to about 1 over (Nb₂O₅), so whether a level near an edge is in a real film's gap isn't settled.", "check_against_measurements": "We found no measured level of an identified defect in an amorphous nitride. In HSE06, eleven vertical levels in amorphous oxides were 0.9 eV from measured absorption, photoemission and detrapping energies (root mean square), which misses our bar of 0.6, though an absorption also has the attraction that these leave out. The error in a change was 1.2 eV, against 2.1 for predicting none. HSE06's thermodynamic levels in two silicate glasses failed against redox potentials in melts: under 80% of pairs were in order, and changes were worse than predicting none. A melt compensates each charge and these cells don't, and the errors follow the defect's charge, by about 1 eV for each unit.", "warnings": ["Some of these results are doubtful; see the notes after them."], "definitions": "A level is the Fermi level at which two relaxed charges are equal in energy, whatever barrier lies between them. A vertical level keeps the atoms of its first charge, and has no attraction between electron and hole. Each method's edges are its own highest filled and lowest empty levels of the same cell with nothing added. They can be tail states, and they and the film's own traps can lie on the miscoordinated atoms that a fast quench leaves. U is the level at which a charge gains an electron less that at which it loses one. It is given only at sites where every carrier is on or beside the defect, and the spin on the W changes in both steps with no bond between anions made or broken, so its mean needn't be the difference of the mean levels. A carrier counts as spread if under about half of it lies in a sphere of 15 atoms' volume. So small a cell can't hold a shallow, hydrogen-like state. A state with no unpaired electron is spin-restricted. Each method has its own state of each charge, which is the lowest that it found, except that one with a spread carrier has to be 0.7 eV lower to count, and one with a carrier trapped elsewhere 0.5 eV. Charges that weren't tried can be lower, as the film itself can trap further carriers. A bond is any contact within 0.45 Å of the covalent radii's sum that no third atom bridges at over 80°. Formation energies have the Fermi level at the method's own valence edge, and exchange atoms with bcc W and Si. They leave out what the glass itself gained, where undoing the defect shows a gain. If the W held all the change, its formal valence would be the charge plus 4. An atom's spin or share is that in its Voronoi cell.", "charges_tried": ["+2", "+1", "0", "−1"], "site": "5 of 6", "place_angstrom": [3.62, 9.64, 2.38], "bonds_of_the_Si_that_was_there_in_r2scan": "O at 1.65, O at 1.65, N at 1.73, N at 1.77 Å", "the_host_cells_atoms_by_number_of_bonds_in_r2scan": {"N": {"2": 1, "3": 19}, "O": {"2": 49, "3": 1}, "Si": {"4": 40}}, "structure_before_relaxing_made_from_the_r2scan_host": {"lattice_angstrom": [[11.436, -0.091, 0.064], [-0.092, 11.406, 0.148], [0.065, 0.148, 11.152]], "positions_angstrom": {"N1": [10.45, 8.49, 7.92], "N2": [9.74, 11.21, 1.17], "N3": [2.96, 6.52, 1.05], "N4": [5.6, 7.33, 1.32], "N5": [2.16, 5.39, 9.82], "N6": [3.51, 3.82, 0.92], "N7": [4.33, 5.38, 3.16], "N8": [11.22, 1.05, 9.98], "N9": [2.45, 9.31, 1.1], "N10": [0.33, 5.61, 5.06], "N11": [7.03, 7.51, 9.93], "N12": [4.31, 1.19, 1.29], "N13": [8.2, 6.93, 7.5], "N14": [7.2, 0.73, 1.1], "N15": [5.28, 9.98, 1.99], "N16": [6.26, 11.31, 6.02], "N17": [2.19, 2.65, 9.19], "N18": [9.1, 6.66, 4.91], "N19": [1.09, 6.95, 7.54], "N20": [9.8, 6.37, 9.81], "O21": [4.19, 5.6, 5.84], "O22": [6.23, 3.07, 0.58], "O23": [2.22, 8.06, 9.94], "O24": [4.86, 5.73, 10.52], "O25": [0.94, 4.33, 7.57], "O26": [7.29, 8.11, 3.23], "O27": [6.69, 2.39, 7.07], "O28": [11.41, 8.08, 5.4], "O29": [8.11, 5.45, 2.86], "O30": [5.93, 6.0, 7.82], "O31": [3.61, 6.83, 8.09], "O32": [10.62, 11.05, 7.28], "O33": [7.74, 1.95, 4.75], "O34": [1.38, 9.65, 6.94], "O35": [5.77, 0.77, 3.4], "O36": [5.89, 3.79, 4.95], "O37": [8.21, 4.31, 6.11], "O38": [3.22, 10.98, 3.24], "O39": [0.96, 0.05, 1.4], "O40": [11.27, 3.72, 9.96], "O41": [10.38, 4.05, 3.48], "O42": [2.35, 0.18, 10.29], "O43": [8.47, 3.08, 1.95], "O44": [10.83, 7.11, 2.96], "O45": [11.01, 2.24, 1.1], "O46": [3.73, 8.16, 3.11], "O47": [1.71, 4.38, 3.02], "O48": [0.44, 7.33, 0.61], "O49": [10.23, 5.76, 7.17], "O50": [0.22, 10.03, 10.8], "O51": [4.71, 2.51, 9.94], "O52": [1.6, 0.58, 7.84], "O53": [6.08, 8.7, 7.55], "O54": [3.87, 2.71, 3.37], "O55": [4.31, 1.54, 7.54], "O56": [10.2, 5.16, 1.26], "O57": [7.99, 11.05, 3.52], "O58": [0.58, 2.87, 4.9], "O59": [8.27, 10.01, 7.29], "O60": [7.67, 9.54, 1.24], "O61": [1.11, 0.33, 5.26], "O62": [4.05, 4.14, 7.96], "O63": [9.16, 7.47, 0.86], "O64": [9.38, 10.39, 9.61], "O65": [6.46, 6.28, 4.73], "O66": [7.49, 5.68, 11.44], "O67": [6.15, 11.28, 8.44], "O68": [10.83, 0.9, 3.4], "O69": [8.9, 2.52, 10.7], "O70": [1.83, 1.58, 3.05], "Si71": [0.71, 1.43, 4.19], "Si72": [5.82, 1.01, 7.18], "Si73": [3.29, 4.06, 2.65], "Si74": [7.16, 3.13, 5.7], "Si75": [1.98, 7.77, 0.42], "Si76": [6.14, 6.56, 11.08], "Si77": [6.46, 8.71, 1.93], "Si78": [10.53, 6.76, 1.38], "Si79": [0.43, 4.24, 4.03], "Si80": [8.2, 10.95, 1.85], "Si81": [5.21, 5.24, 4.64], "Si82": [10.77, 6.86, 4.54], "Si83": [9.67, 10.0, 8.05], "Si84": [0.43, 5.59, 6.76], "Si85": [7.76, 6.69, 3.84], "Si86": [3.83, 2.69, 8.61], "Si87": [10.4, 10.98, 10.72], "Si88": [9.7, 7.01, 8.34], "Si89": [2.21, 6.85, 8.86], "Si90": [10.54, 2.49, 10.7], "Si91": [0.77, 11.15, 6.87], "Si92": [4.67, 2.62, 0.38], "Si93": [5.69, 0.29, 1.81], "Si94": [8.71, 5.83, 6.33], "Si95": [0.4, 8.38, 6.9], "Si96": [3.38, 1.22, 2.77], "Si97": [1.27, 4.06, 9.17], "Si98": [7.68, 2.35, 0.74], "Si99": [6.68, 10.19, 7.3], "Si100": [4.44, 5.62, 7.44], "Si101": [7.05, 0.5, 4.37], "Si102": [8.53, 6.79, 10.74], "Si103": [6.75, 7.35, 8.24], "Si104": [4.18, 6.84, 2.22], "Si105": [1.48, 10.52, 0.4], "Si106": [1.43, 1.13, 9.33], "Si107": [9.27, 4.42, 2.36], "Si108": [3.35, 5.38, 11.11], "Si109": [11.04, 0.76, 1.8], "W110": [3.62, 9.64, 2.38]}}, "gap_in_hse06_ev": 5.08, "gap_in_r2scan_ev": 4.14, "levels": [{"charges": "+2/+1", "above_valence_edge_in_hse06_ev": -0.03, "below_conduction_edge_in_hse06_ev": 5.11, "above_valence_edge_in_r2scan_ev": -0.53, "notes_on_hse06": ["Here it lies below the valence edge, so charge +2 is at best metastable."]}, {"charges": "+1/0", "above_valence_edge_in_hse06_ev": 1.55, "below_conduction_edge_in_hse06_ev": 3.53, "above_valence_edge_in_r2scan_ev": 1.0}, {"charges": "0/−1", "above_valence_edge_in_hse06_ev": 2.89, "below_conduction_edge_in_hse06_ev": 2.19, "above_valence_edge_in_r2scan_ev": 2.17}], "vertical_levels": [{"from_charge": "+2", "to_charge": "+1", "above_valence_edge_in_hse06_ev": 1.07, "below_conduction_edge_in_hse06_ev": 4.02}, {"from_charge": "+1", "to_charge": "+2", "above_valence_edge_in_hse06_ev": -1.06, "below_conduction_edge_in_hse06_ev": 6.15, "notes_on_hse06": ["Here it lies within the valence band."]}, {"from_charge": "+1", "to_charge": "0", "above_valence_edge_in_hse06_ev": 2.54, "below_conduction_edge_in_hse06_ev": 2.54}, {"from_charge": "0", "to_charge": "+1", "above_valence_edge_in_hse06_ev": 0.54, "below_conduction_edge_in_hse06_ev": 4.55}, {"from_charge": "0", "to_charge": "−1", "above_valence_edge_in_hse06_ev": 4.49, "below_conduction_edge_in_hse06_ev": 0.6}, {"from_charge": "−1", "to_charge": "0", "above_valence_edge_in_hse06_ev": 1.17, "below_conduction_edge_in_hse06_ev": 3.91}], "u_by_charge_in_hse06_ev": {"+1": 1.58, "0": 1.34}, "states_in_hse06": [{"charge": "+2", "unpaired_electrons": 0, "formation_energy_in_r2scan_ev": 3.85, "correction_included_in_hse06_ev": 1.72, "bonds_of_the_added_W": "O at 1.78, O at 1.79, N at 1.83, N at 1.89 Å", "other_minima": [{"uncorrected_energy_over_this_in_hse06_ev": 0.27, "unpaired_electrons": 2, "carriers": "some trapped elsewhere in the film"}], "unpaired_electrons_tried_in_either_method": [0, 2], "starts": {"HSE06": 2, "r²SCAN": 15}, "largest_force_ev_per_angstrom": 0.035, "relaxed_positions_of_atoms_that_moved_over_0.15_angstrom": {"O38": [3.26, 11.12, 3.52], "O46": [3.73, 8.05, 3.22], "Si93": [5.74, 0.42, 1.87], "Si96": [3.39, 1.38, 2.85]}}, {"charge": "+1", "unpaired_electrons": 1, "carriers": "on or beside the defect", "lowest_of_the_charges_tried_at_fermi_levels": "below 1.55 eV", "formation_energy_in_r2scan_ev": 3.32, "correction_included_in_hse06_ev": 0.52, "bonds_of_the_added_W": "O at 1.84, O at 1.85, N at 1.91, N at 1.93 Å", "atoms_with_most_spin": [{"atom": "W110", "spin": 0.75}], "unpaired_electrons_tried_in_either_method": [1], "starts": {"HSE06": 1, "r²SCAN": 9}, "largest_force_ev_per_angstrom": 0.018, "relaxed_positions_of_atoms_that_moved_over_0.15_angstrom": {"N15": [5.3, 10.02, 2.15], "O38": [3.34, 11.23, 3.66], "O54": [3.84, 2.84, 3.48], "Si96": [3.4, 1.39, 2.89], "W110": [3.45, 9.76, 2.55]}}, {"charge": "0", "unpaired_electrons": 2, "carriers": "on or beside the defect", "lowest_of_the_charges_tried_at_fermi_levels": "above 1.55 eV and below 2.89 eV", "formation_energy_in_r2scan_ev": 4.31, "bonds_of_the_added_W": "O at 1.90, O at 1.93, N at 1.93, N at 2.03 Å", "atoms_with_most_spin": [{"atom": "W110", "spin": 1.5}, {"atom": "O46", "spin": 0.14, "from_the_added_atom_angstrom": 1.9, "bonds": "Si at 1.61, W at 1.93 Å"}], "unpaired_electrons_tried_in_either_method": [0, 2], "starts": {"HSE06": 1, "r²SCAN": 11}, "largest_force_ev_per_angstrom": 0.015, "relaxed_positions_of_atoms_that_moved_over_0.15_angstrom": {"N9": [2.29, 9.22, 1.09], "N12": [4.31, 1.2, 1.46], "N15": [5.38, 10.05, 2.24], "O21": [4.25, 5.44, 5.85], "O33": [7.92, 1.92, 4.87], "O35": [5.92, 0.97, 3.47], "O36": [6.02, 3.76, 4.88], "O38": [3.34, 11.34, 3.8], "O51": [4.66, 2.4, 10.02], "O54": [3.82, 2.87, 3.51], "Si93": [5.75, 0.37, 1.95], "Si96": [3.38, 1.41, 2.93], "W110": [3.48, 9.87, 2.6]}}, {"charge": "−1", "unpaired_electrons": 1, "carriers": "on or beside the defect", "lowest_of_the_charges_tried_at_fermi_levels": "above 2.89 eV", "formation_energy_in_r2scan_ev": 6.48, "correction_included_in_hse06_ev": 0.17, "bonds_of_the_added_W": "O at 1.69, O at 2.04, N at 2.06, N at 2.08, Si at 2.58 Å", "atoms_with_most_spin": [{"atom": "W110", "spin": 0.79}], "other_minima": [{"uncorrected_energy_over_this_in_hse06_ev": 0.45, "unpaired_electrons": 3}], "unpaired_electrons_tried_in_either_method": [1, 3], "starts": {"HSE06": 2, "r²SCAN": 15}, "largest_force_ev_per_angstrom": 0.009, "relaxed_positions_of_atoms_that_moved_over_0.15_angstrom": {"N9": [2.28, 9.17, 1.22], "N15": [5.32, 9.97, 2.36], "O33": [7.86, 1.95, 4.85], "O35": [5.88, 0.96, 3.48], "O38": [3.37, 11.31, 3.52], "O39": [0.89, -0.05, 1.53], "O42": [2.3, 0.15, 10.45], "O46": [2.88, 8.67, 4.36], "O48": [0.41, 7.18, 0.54], "O52": [1.63, 0.44, 7.96], "O54": [3.8, 2.87, 3.41], "O61": [1.16, 0.46, 5.33], "O70": [1.75, 1.7, 2.97], "Si93": [5.63, 0.29, 1.99], "Si96": [3.35, 1.39, 2.82], "Si104": [4.18, 7.01, 2.17], "Si105": [1.4, 10.43, 0.52], "W110": [3.44, 9.36, 2.92]}}], "notes_on_the_results": {"warnings": ["HSE06 often shares a hole between two O in silica, as at five of our six sites of Al there, where spin resonance finds it on one."]}}